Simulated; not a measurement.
{"formula": "La4Co2Rh", "space_group": "I-42d", "property": "optical response and colour of a metal", "method": {"name": "r²SCAN", "program": "dft", "known_error": "In our tests on 21 metals, its reflectance near 633 nm missed the measured one by 4 percentage points in the median, but by 19 to 28 in copper, TiN and AuAl₂, and in an earlier test by 38 in VN."}, "notes": ["The spectrum is that of independent particles, without local fields or spin–orbit coupling. The free electrons' damping isn't calculated, but taken as 0.1 eV. The transitions between bands are smeared by 0.1 eV, and their lifetimes, which would smooth peaks and dips, are left out.", "A reflectance is a flat surface's at normal incidence, and the colour is that of its mirror reflection in daylight. They and ε are means over polarisations. The film is free-standing and has that mean ε, and the sunlight is AM1.5G. The sphere is far smaller than the wavelength, and a value for a range is a mean over photon energy.", "r²SCAN misplaces the f levels of La, so the transitions from or to them are unreliable.", "The lowest plasmon is taken as the first energy at which ε₁ rises through zero with an ε₂ under 2, or under 5 if that zero is sharp. The strongest peak of energy loss can lie far higher. Over 8 eV ε₁ often grazes zero, so the plasmon can be many eV wide, and another zero could have counted. Its energy hasn't been tested against measurement.", "The remaining notes are on the crystal's structure and ground state.", "r²SCAN puts the magnetic metals Cr, Fe and Co too low in energy beside many of their compounds, so one that has been made can seem unstable, most of all where that element is among its competing phases."], "structure": {"cell": {"a": 8.904, "c": 8.65}, "sites": [["La", "16e", 0.0505, 0.1955, 0.328], ["Co", "8d", 0.3792, 0.25, 0.125], ["Rh", "4a", 0, 0, 0]], "relaxed_in": "r²SCAN", "starting_structure": "a calculated one from the Alexandria database"}, "values": {"unscreened_plasma_energy_of_free_electrons_eV": 1.9, "polarisation_of_plasmon_and_onset": "none, as they are those of the mean ε", "lowest_plasmon_eV": 10.48, "interband_onset_eV": null, "reflectance_percent": {"450 nm": 59, "550 nm": 59, "633 nm": 64, "650 nm": 64}, "permittivity_at_633_nm": {"ε1": -6.4, "ε2": 29}, "interband_ε2": {"0.5 eV": 55, "0.75 eV": 55, "1 eV": 43, "1.25 eV": 42, "1.5 eV": 40, "2 eV": 28, "3 eV": 16, "5 eV": 5.6}, "plasmonic_quality_−ε1/ε2_at_633_nm": 0.22, "colour_CIELAB": {"L*": 82, "a*": 3, "b*": 1, "C*": 3}, "sunlight_absorbed_by_an_opaque_piece_percent": 38, "daylight_through_a_10_nm_film_percent": 18, "width_of_hyperbolic_range_eV": 0.0, "absorption_of_a_small_sphere_in_water_um2_per_um3": {"400 to 700 nm": 13, "700 to 1350 nm": 3.4}, "mean_interband_ε2_from_800_to_2500_nm": 46}, "ground_state": {"method": "r²SCAN", "program": "dft", "energy_above_hull_meV_per_atom": 166, "magnetic_order": "none"}, "notes_on_the_results": {"notes": ["The free electrons' plasma energy is 1.90 eV (1.9 across c and 2.0 along c). The mean ε₁ first rises through zero at 0.21 eV, but with an ε₂ of 137 that is too damped to count as a plasmon. The lowest zero that is sharp, or has little loss, is the plasmon at 10.48 eV.", "The mean ε₂ of the transitions between bands is already over 1 at 0.3 eV, the lowest energy that is looked at, so no onset is given. A clear window, in which it stays under 1 just above the plasmon, is looked for only where the plasmon lies under 5 eV.", "At 633 nm, depending on the polarisation, it reflects 63% across c and 66% along c, a contrast of 3 points.", "The absorption of a small sphere of it in water has no strong, clear peak between 0.5 and 5 eV, but rises to 93 μm² per μm³ by 5 eV. The sphere's plasmon needs ε₁ near −3.5 and a small ε₂.", "From 1.56 eV to 1.74 eV, ε₁ is negative for one polarisation and positive for another. But to count as hyperbolic it has to be larger in size than ε₂ in both, and no such range is 0.05 eV wide. Within that stretch it comes nearest at 1.69 eV, where ε is −1.5 + 34i across c and 1.8 + 41i along c."]}, "run_times": {"this_property": ["r²SCAN single point with independent-particle optics (14 atoms, 192 k-points, 317 bands, k·p interpolation between the k-points): 10 min on 4 vCPUs (Intel Xeon)."]}}